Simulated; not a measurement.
{"formula": "Y2IrPtSi4", "space_group": "Amm2", "property": "surface energy and work function", "of": {"face": "(1 0 0)", "terminations": ["YIrSi2, with YPtSi2 at 2.08 Å beneath it as cut", "YPtSi2, with YIrSi2 at 2.08 Å beneath it as cut"]}, "method": {"name": "r²SCAN on a slab", "program": "dft", "known_error": "In our r²SCAN tests, work functions were 0.2 eV too low on average and up to 0.7 (37 faces of 16 crystals), and five elements' mean surface energies within 21% of measurement; compounds' are untested."}, "notes": ["The surface stress is rough: in our test on one face of a metal, it went from 0.8 to 1.9 N/m with the mesh and the thickness.", "The cut breaks 17.4 Y–Si (3.13 to 3.22 Å), 5.8 Y–Ir (3.18 Å), 5.8 Y–Pt (3.15 Å), 2.9 Ir–Si (2.39 Å), 2.9 Pt–Si (2.44 Å) and 2.9 Si–Si (2.40 Å) bonds per nm², for the two new faces together.", "The slab's two sides differ, so its energy and stress are their means, and any pair of numbers is in the order of the terminations.", "The slab is bare and stoichiometric. A learned potential (PET-OMat) chose its cut and starting positions, from which r²SCAN relaxed it, with its middle held. A reconstruction may have been missed, and no other thickness was tried.", "The values leave out spin–orbit coupling."], "values": {"mean_surface_energy_J_per_m2": 1.35, "work_function_eV": [4.11, 4.11], "mean_tensile_surface_stress_averaged_over_directions_N_per_m": 1.9, "outer_atoms_move_out_from_slab_middle_A": [{"Y": -0.18, "Ir": 0.03, "Si": {"least": -0.11, "greatest": 0.1}}, {"Y": -0.18, "Pt": 0.01, "Si": {"least": -0.12, "greatest": 0.08}}]}, "structure": {"cell": {"a": 4.166, "b": 4.131, "c": 16.723}, "sites": [["Y", "2a", 0, 0, 0], ["Y", "2b", 0.5, 0, 0.2094], ["Ir", "2a", 0, 0, 0.7833], ["Pt", "2b", 0.5, 0, 0.4311], ["Si", "2a", 0, 0, 0.355], ["Si", "2a", 0, 0, 0.6435], ["Si", "2b", 0.5, 0, 0.5719], ["Si", "2b", 0.5, 0, 0.8534]], "relaxed_in": "r²SCAN", "starting_structure": "a calculated one from the Open Quantum Materials Database", "slab": {"atoms": 24, "thickness_A": 12.5, "surface_cell": {"a": 4.13, "b": 8.61, "gamma": 103.9}}}, "ground_state": {"method": "r²SCAN", "program": "dft", "energy_above_hull_meV_per_atom": 22, "magnetic_order": "none"}, "run_times": {"this_property": ["The learned potential PET-OMat, first guess at the structure, which DFT may not use (8 atoms): 12 s on 4 vCPUs (Intel Xeon).", "The learned potential PET-OMat, screening and relaxations of candidate slabs, 4 runs (at most 112 atoms): from 27 s (1 face) to 2.3 min (14 faces) on 16 vCPUs, summing to 3.9 min.", "r²SCAN relaxation in a fixed cell, 5 runs (cell with vacuum): from 15 s (16 atoms, 81 k-points, 5 steps) to 64 s (48 atoms, 27 k-points, 6 steps) on 16 vCPUs, summing to 3.7 min.", "r²SCAN single point, 10 runs: from 13 s (8 atoms, 1,456 k-points) to 85 s (48 atoms, 52 k-points, cell with vacuum) on 16 vCPUs, summing to 6.2 min.", "Together these used 3.7 vCPU-hours.", "These runs were for 5 cuts of its faces together."]}}